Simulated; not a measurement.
{"formula": "Y(SeO3)F", "space_group": "P2_1/m", "property": "point defect", "of": {"defect": "interstitial O"}, "method": {"name": "r²SCAN supercell at one k-point, searched from several starting structures in PBEsol, relaxed in VASP, given its energies by single points in our DFT code, corrected for its size, and set against HSE06's band edges", "program": "VASP 6.6.1 for the supercells' structures, with our DFT code for their energies, our DFT code for the band edges and the permittivity, and pydefect 0.10.1 for the correction", "known_error": "This sort of defect wasn't checked systematically, but donors' levels deeper than 0.1 eV were 0.4 eV from measured ones on average, and anion vacancies' 0.6 eV, and localised holes were up to 0.8 eV too deep; formation energies were 0.5 eV off for Schottky and Frenkel pairs, nearly all in halides, and a like calculation of neutral oxygen vacancies was 0.8 eV off. All those tests but the oxygen vacancies' had VASP's energies for the supercells, and not our DFT code's. The cells weren't relaxed again in our DFT code, which would usually change the energies only slightly."}, "notes": ["Charges from +2 to −2 were calculated, in a supercell of 48 atoms whose images lie 9.6 Å apart. There, at one mean-value k-point, away from Γ, VASP relaxed 23 defect structures with PBEsol, and then, with r²SCAN, the best at each charge that the defect held. A relaxation stops, often at its first step in the second functional, once it is predicted to gain under 4 meV more in the first or 8 meV in the second, and that gain is counted. One that runs out of steps may have up to 50 meV left. The size correction (after Kumagai and Oba) uses a static permittivity of 4.9 to 10.1 by axis.", "The remaining notes are on the crystal's structure and ground state.", "A real form can lie above another if it is made at high pressure or temperature. DFT can also misrank two forms, as r²SCAN puts rutile above anatase, and hcp Co above bcc.", "The gap in r²SCAN is typically 20 to 30% too narrow, by our tests."], "caution": "Some of these results are doubtful; see the notes after them.", "values": {"host_band_gap_eV": 5.5, "stable_charges": [0, -1, -2], "transition_levels": [{"charges": "0/-1", "above_valence_band_eV": 3.1, "below_conduction_band_eV": 2.4}, {"charges": "-1/-2", "above_valence_band_eV": 3.18, "below_conduction_band_eV": 2.32, "kind": "hole localised at the defect"}], "formation_energy_with_fermi_level_at_valence_band_top_eV": {"+2": 1.27, "+1": 1.65, "0": 1.15, "-1": 4.25, "-2": 7.43}, "formation_energy_with_fermi_level_in_mid_gap_eV": 1.15, "growth_for_these_energies": {"favours_the_defect": "most", "chemical_potentials_from_elements_at_0_K_eV": {"O": -1.1}, "in_equilibrium_with": ["the phases into which the crystal would decompose, in its place", "O₂ gas at 1000 K and 1 bar"]}, "opposite_growth": {"chemical_potentials_from_elements_at_0_K_eV": {"O": -1.42}, "in_equilibrium_with": ["the phases into which the crystal would decompose, in its place", "elemental Se", "solid YF₃ from the Materials Project", "solid Y₃(SeO₃)₄F (structure by analogy)", "solid Y₃O₂F₅ (structure by analogy)"], "adds_to_formation_energy_eV": 0.32}, "unpaired_electrons": {"0": 0, "-1": 1, "-2": 0}}, "structure": {"cell": {"a": 4.387, "b": 7.013, "c": 6.562, "beta": 95.62}, "sites": [["Y", "2e", 0.0397, 0.25, 0.1326], ["Se", "2e", 0.8175, 0.25, 0.6486], ["O", "2e", 0.0777, 0.25, 0.4796], ["O", "4f", 0.0564, 0.574, 0.1806], ["F", "2e", 0.5392, 0.25, 0.1412]], "relaxed_in": "r²SCAN", "starting_structure": "a calculated one from the Materials Project"}, "ground_state": {"method": "r²SCAN", "program": "our DFT code", "energy_above_hull_meV_per_atom": 11, "magnetic_order": "none"}, "notes_on_the_results": {"notes": ["Aligned by the mean electrostatic potential, HSE06's valence-band top lies 0.60 eV below r²SCAN's, and its conduction-band bottom 0.46 eV above r²SCAN's, whose gap is 4.44 eV with the supercell's settings. Unless it is said below, a deep level stays put while those edges move, so its depth changes by that edge's shift.", "The formation energies and levels are from single points in our DFT code with r²SCAN, at the same k-point, on the structures that VASP relaxed: the perfect cell's and the defect's at charges of +2, +1, 0, −1 and −2, and also as the trapped hole distorts it. The elements' energies are our DFT code's too, as the chemical potentials are. The structures, the spins, the orbitals that decide which states count and the relaxation that follows a capture are VASP's. So are r²SCAN's own gap and band edges above, and the energy by which the perfect crystal traps a carrier, which therefore compares only roughly with the energies here.", "At the level (−1/−2) the hole is localised on a pair of O that were 4.12 Å apart. Its energy is taken from the orbital that it empties, in the distorted cell with that orbital filled, since r²SCAN would spread it out, and moves with the valence-band top from r²SCAN to HSE06. In our tests holes that spread this far over their neighbours came out 0.2 to 0.3 eV too deep in a cell of the usual size. No positive state was found to be stable in the gap (though the crossing (+2/0) lies only 0.06 eV inside the valence band).", "At a charge of −2, it has 1 Se at 1.74 Å and 1 Y at 2.43 Å, and one O atom has moved 0.9 Å away from it. At a charge of 0, it has 1 Se at 1.61 Å, and one O atom has moved 0.9 Å away from it. At a charge of −1 the defect has the localised hole. It is shared by two O, which close from 4.12 to 3.66 Å and hold 28% of its orbital each. Another bond of 2.39 Å, between one O and one Se, shortens by 0.37 Å.", "At a charge of +2 it or the atoms near it can rearrange, but the best such structure that was found misses being stable by 0.12 eV where it comes nearest: it has 1 O at 1.43 Å.", "These energies put the crystal 11 meV per atom above its competing phases of other formulas, which is within the functional's error, so it is taken as level with them, which narrows the chemical potentials' range or fixes them. From its element at 0 K, whatever else that would form, it costs 1.10 eV less.", "The following capture's numbers are only for information, and aren't settled, since the carrier is loosely trapped, and in GaN such a one's emission came out 0.8 eV too low. At a charge of −1 the defect can capture an electron from the conduction-band bottom, which frees 2.32 eV. The atoms then move, by 4.2 amu^½ Å in mass-weighted distance, and give 1.68 eV to phonons, so the emission peaks at 0.64 eV. Of that relaxation, 0.63 eV is the correction for the cell's size, mostly for the ions' polarisation beyond it. The motion and its forces are only those within the cell. By the forces that set off that motion, the phonons' mean energy is 59 meV, and so the Huang–Rhys factor is 28. That makes the band 0.74 eV wide at half its height in the cold, and 0.82 eV at 300 K. The two states' parabolas cross 0.06 eV up, which is the classical barrier to capture without light. Any error in HSE06's gap passes into these energies.", "By this method a hole also traps itself in the perfect crystal, by 0.65 eV, so no more than the rest of its depth binds it to the defect.", "F₂ and O₂ are taken as no richer than at 1000 K and 1 bar, and all else is at 0 K. With the Fermi level less than 1.79 eV below the conduction-band bottom its energy is below zero, so it would form until it had pushed the Fermi level back.", "The charge −1 is stable by only 0.04 eV, which is within this method's error, so it may not be stable at all. Only its likeliest places were calculated, so a lower one may have been missed. Only the nearest neighbours are listed, so longer bonds may be left out. HSE06 often makes so wide a gap too narrow, by a few tenths of an eV or, in the widest, by over 2 eV, so levels may lie further from one edge or both than is given, and one just inside the true gap may be missed. The edges' error also passes into the formation energies of charged states, and of those with a shallow or localised carrier.", "The remaining notes are on the crystal's structure and ground state.", "Another structure of this formula, one from the Materials Project in space group P2_1/c, lies 7 meV per atom below the crystal."]}, "run_times": {"this_property": ["Our DFT code, r²SCAN single point, 8 runs: from 6 s (12 atoms, 48 k-points) to 97 s (48 atoms, 1 k-point) on 4 vCPUs (Intel Xeon), summing to 5.6 min.", "Our DFT code, HSE06 single point with band energies (12 atoms, 24 k-points, bands at 3 k-points): 42 s on 16 vCPUs (Intel Xeon).", "Our DFT code, r²SCAN single point with band energies, 2 runs (12 atoms, 84 k-points): 10 s (bands at 4 k-points) and 26 s (bands at 14 k-points) on 4 vCPUs (Intel Xeon).", "Our DFT code, r²SCAN DFPT Γ-point phonons, permittivity and Born charges with their ground state (12 atoms, 48 k-points, further k-points of its own for the field's response): 40 s on 4 vCPUs (AMD EPYC 9R45).", "pydefect, finite-size charge corrections, 25 runs: 2 to 4 s each on 4 vCPUs, summing to 55 s.", "Its runs, timed or not, include those on the perfect crystal, and any on an element, but not those behind its hull of competing phases."]}}